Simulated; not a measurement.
{"material": "amorphous As₃₇Se₄₆Te₁₇", "nominal_atomic_percent": {"As": 37.0, "Se": 46.0, "Te": 17.0}, "how_its_cells_were_made": "A learned potential (a NEP) cooled 6 melts of about 100 atoms (starting temperature 1200 K) at 0.7 K/ps, under 0.3 GPa, and another, PET-MAD, annealed them. VASP, in r²SCAN+rVV10 without spin, then relaxed each glass's atoms and volume at 0 K. The melts were cooled under a load, which was chosen to bring six trial glasses near their measured densities. So fast a quench leaves more disorder than a real glass has, and the composition may really crystallise or unmix.", "cell": "Number 4 of 6. One cell's values scatter about the glass's.", "atoms_in_the_cell": {"As": 38, "Se": 47, "Te": 17}, "structure": {"method": "A learned potential's quench, last relaxed in r²SCAN+rVV10 by our DFT code.", "cubic_cell_side_angstrom": 14.537, "positions_angstrom": {"As": [[9.44, 10.11, 2.42], [0.22, 8.61, 1.4], [6.7, 11.03, 4.78], [6.41, 2.97, 11.35], [6.44, 11.88, 9.83], [2.03, 8.68, 14.2], [13.51, 8.54, 9.78], [1.33, 12.83, 4.11], [14.47, 13.52, 7.41], [5.33, 0.51, 0.57], [8.53, 3.42, 12.61], [3.05, 13.72, 12.38], [10.05, 2.32, 1.46], [3.25, 11.75, 8.78], [10.17, 7.47, 6.76], [13.41, 1.07, 12.6], [12.84, 11.35, 2.99], [5.61, 2.12, 3.86], [7.15, 0.83, 8.41], [4.7, 2.85, 7.46], [0.98, 14.5, 1.03], [0.44, 7.43, 12.72], [12.97, 5.89, 4.86], [3.35, 4.36, 12.08], [11.52, 3.99, 5.59], [8.35, 14.46, 11.8], [1.2, 2.12, 8.46], [14.12, 5.29, 8.77], [4.31, 8.18, 8.11], [8.53, 13.61, 2.36], [9.94, 5.6, 2.35], [1.48, 12.01, 0.44], [3.22, 6.58, 0.37], [9.96, 11.3, 11.58], [9.43, 1.69, 6.18], [7.79, 6.58, 14.08], [12.2, 11.87, 9.16], [2.83, 4.41, 3.62]], "Se": [[13.54, 7.01, 0.12], [0.51, 3.56, 10.27], [6.2, 10.95, 2.41], [4.48, 10.54, 10.48], [11.82, 12.37, 12.69], [0.47, 0.05, 9.5], [9.81, 6.76, 9.07], [12.59, 7.39, 6.72], [11.72, 3.95, 2.28], [7.98, 12.24, 12.67], [13.77, 10.85, 0.65], [0.53, 5.12, 5.62], [9.56, 5.43, 5.62], [9.07, 11.35, 4.48], [1.86, 4.77, 13.94], [10.13, 6.24, 14.51], [11.42, 0.46, 7.0], [14.39, 11.3, 8.3], [6.0, 0.57, 11.58], [5.26, 12.85, 7.95], [2.34, 6.61, 2.62], [8.28, 3.83, 2.13], [11.66, 9.26, 3.09], [0.14, 10.68, 4.36], [12.82, 6.35, 10.55], [1.28, 12.14, 12.59], [5.27, 3.66, 13.36], [3.48, 1.48, 9.0], [7.84, 8.94, 13.68], [3.78, 1.88, 5.4], [4.78, 3.81, 2.31], [3.21, 4.65, 7.88], [10.33, 3.03, 11.04], [11.52, 14.44, 11.56], [4.81, 0.05, 2.86], [8.56, 2.79, 8.22], [11.38, 9.57, 9.24], [2.21, 1.0, 13.74], [8.09, 5.67, 11.84], [9.99, 12.08, 1.14], [8.71, 13.8, 9.45], [2.1, 13.37, 6.35], [10.15, 0.66, 3.27], [13.21, 0.36, 0.38], [7.82, 0.53, 0.5], [7.68, 0.02, 6.18], [13.76, 9.43, 12.02]], "Te": [[12.29, 3.53, 8.06], [2.93, 9.95, 6.82], [13.69, 14.27, 3.91], [7.97, 10.26, 8.25], [12.06, 3.34, 12.92], [14.48, 2.38, 4.83], [4.62, 12.64, 14.26], [4.3, 6.3, 6.24], [4.2, 6.85, 11.71], [10.37, 9.16, 13.12], [2.36, 7.54, 9.79], [4.57, 8.92, 2.46], [6.57, 7.19, 3.15], [7.43, 7.72, 9.18], [11.03, 12.47, 6.83], [6.87, 8.48, 5.59], [0.92, 3.15, 2.34]]}}, "density": {"method": "The volume that VASP's r²SCAN+rVV10 gave after the learned potential's quench.", "known_error": "It was about 4% under the measured density in 32 chalcogenide glasses and films.", "g_per_cm3": 4.72}, "thermal_conductivity": {"method": "Calculated by the harmonic theory of Allen and Feldman, in r²SCAN+rVV10 without spin, by our plane-wave PAW DFT code. That relaxed the cell's atoms again at its volume, to 0.003 eV/Å, and found its force constants by perturbation theory, at 300 eV and Γ. They were interpolated to 4×4×4 wavevectors, with the long-ranged forces of the Born charges. A mode's diffusivity sums its couplings to the others by the heat flux, and we gave that sum's delta function a Gaussian's standard deviation of 0.35 meV, which is four spacings of the lower half of the modes. The modes have Bose–Einstein statistics, and the structure is frozen at every temperature. Anharmonicity, the long free paths of sound waves, any electrons' heat and a film's interfaces are left out.", "known_error": "It usually reads low, and it failed its check on changes. For about 35 chalcogenide glasses and films at room temperature, it gave a median of about 0.75 of the measured value, and 0.6 to 1.15 for eight in ten. Most bulk selenides read about 0.7, as did Ge₂Sb₂Te₅, the best-measured film, while one laboratory's films and two Te-rich glasses mostly read high. It followed the changes among bulk Ge–Ga–Se glasses, but among like tellurides it did worse than assuming none. Other temperatures are unchecked, and many such glasses soften or crystallise below 600 K.", "cautions": ["Some of these results are doubtful; see the notes after them."], "at_300_k_w_per_m_k": 0.155, "along_x_y_and_z_at_300_k_w_per_m_k": [0.14, 0.191, 0.135], "by_temperature_w_per_m_k": {"100 K": 0.14, "150 K": 0.149, "200 K": 0.152, "250 K": 0.154, "300 K": 0.155, "400 K": 0.156, "500 K": 0.157, "600 K": 0.157}, "notes_on_the_results": {"cautions": ["In this cell, some interpolated modes away from Γ are imaginary, and are left out."]}}, "dielectric_response": {"method": "Perturbation theory in r²SCAN+rVV10 by our DFT code, on one shifted k-point, with the ions' part from the harmonic modes at Γ. One soft mode can dominate that part in a cell.", "known_error": "These weren't checked against measurements, and defect levels in a quenched cell's gap can inflate them. In 99 chalcogenide cells the electronic constant was a median 6% above that of a method in VASP, and the static one 9%.", "electronic_dielectric_constant": 9.84, "static_dielectric_constant": 14.5, "mean_born_charges_e": {"As": 1.76, "Se": -1.34, "Te": -0.24}}, "run_times": ["r²SCAN+rVV10 relaxation, perturbation theory with a field and Allen–Feldman sums in our DFT code (102 atoms): 1,206 s on 16 vCPUs (AMD EPYC)."]}